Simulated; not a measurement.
{"formula": "SrCr2O4", "space_group": "Pmmn", "property": "shifts of the vibrations at Γ with pressure", "method": {"name": "harmonic modes at Γ, from force constants by displacements in r²SCAN+U, in cells with 2% less and more volume, with the shape and atoms relaxed, in the same magnetic order", "program": "The DFT code, with our own scripts for the modes and their slopes", "known_error": "We haven't tested a magnet's slopes against measurement, but in 14 insulators without moments, half of 62 measured slopes, all under 10 cm⁻¹ per GPa, were met within 0.4."}, "notes": ["A Grüneisen parameter is −d ln ν/d ln V, and a slope is that times the frequency over the bulk modulus, both at zero pressure and 0 K.", "In our tests, two codes' Grüneisen parameters differed by up to 0.15 for lines above 170 cm⁻¹, and mostly by up to 0.4 for those from 90 to 150, and none under 90 was compared. For a line near 90 cm⁻¹ that pressure softens fast, they were −5.9 and −4.4.", "Polar modes are taken at their transverse frequencies.", "The magnetic order lowers the symmetry, and so splits some lines. Their means are given.", "The remaining notes are on the crystal's structure and ground state.", "In our tests on oxides, the gap in r²SCAN with a U missed measured ones by 0.5 eV on average, and was about as often too wide as too narrow.", "r²SCAN+U can choose the wrong magnetic order, or give one to a crystal that really has none."], "caution": "Some of these results are doubtful; see the notes after them.", "values": {"highest_mode_slope_cm-1_per_GPa": 5.2, "highest_mode_gruneisen_parameter": 1.05, "least_gruneisen_parameter_of_modes_from_50_cm-1": 0.17, "modes": [{"frequency_cm-1": 51, "symmetry": "Au", "allowed_in": "neither Raman nor infrared", "gruneisen_parameter": 1.9, "slope_cm-1_per_GPa": 0.7, "kinetic_energy_and_motion": "Cr 64%, O 36%"}, {"frequency_cm-1": 75, "symmetry": "B2u", "allowed_in": "infrared", "gruneisen_parameter": 1.9, "slope_cm-1_per_GPa": 1.1, "kinetic_energy_and_motion": "Cr 65%, O 34%"}, {"frequency_cm-1": 83, "symmetry": "B2g", "allowed_in": "Raman", "gruneisen_parameter": 1.9, "slope_cm-1_per_GPa": 1.2, "kinetic_energy_and_motion": "Sr 99%"}, {"frequency_cm-1": 102, "symmetry": "B3u", "allowed_in": "infrared", "gruneisen_parameter": 1.8, "slope_cm-1_per_GPa": 1.4, "kinetic_energy_and_motion": "Sr 65%, Cr 24%"}, {"frequency_cm-1": 102, "symmetry": "Ag", "allowed_in": "Raman", "gruneisen_parameter": 1.5, "slope_cm-1_per_GPa": 1.1, "kinetic_energy_and_motion": "Sr 97%"}, {"frequency_cm-1": 128, "symmetry": "B1u", "allowed_in": "infrared", "gruneisen_parameter": 1.5, "slope_cm-1_per_GPa": 1.4, "kinetic_energy_and_motion": "Sr 76%, Cr 17%"}, {"frequency_cm-1": 137, "symmetry": "B1u", "allowed_in": "infrared", "gruneisen_parameter": 1.4, "slope_cm-1_per_GPa": 1.4, "kinetic_energy_and_motion": "Sr 76%, Cr 17%"}, {"frequency_cm-1": 139, "symmetry": "B3u", "allowed_in": "infrared", "gruneisen_parameter": 0.7, "slope_cm-1_per_GPa": 0.7, "kinetic_energy_and_motion": "Sr 89%"}, {"frequency_cm-1": 145, "symmetry": "Ag", "allowed_in": "Raman", "gruneisen_parameter": 1.2, "slope_cm-1_per_GPa": 1.4, "kinetic_energy_and_motion": "Sr 98%"}, {"frequency_cm-1": 150, "symmetry": "B2g", "allowed_in": "Raman", "gruneisen_parameter": 1.1, "slope_cm-1_per_GPa": 1.2, "kinetic_energy_and_motion": "Sr 99%"}, {"frequency_cm-1": 156, "symmetry": "B3g", "allowed_in": "Raman", "gruneisen_parameter": 2.4, "slope_cm-1_per_GPa": 2.8, "kinetic_energy_and_motion": "Sr 84%"}, {"frequency_cm-1": 166, "symmetry": "B2u", "allowed_in": "infrared", "gruneisen_parameter": 2.3, "slope_cm-1_per_GPa": 2.8, "kinetic_energy_and_motion": "Sr 92%"}, {"frequency_cm-1": 183, "symmetry": "B1u", "allowed_in": "infrared", "gruneisen_parameter": 1.4, "slope_cm-1_per_GPa": 1.9, "kinetic_energy_and_motion": "Cr 63%, O 29%"}, {"frequency_cm-1": 228, "symmetry": "B3g", "allowed_in": "Raman", "gruneisen_parameter": 1.3, "slope_cm-1_per_GPa": 2.2, "kinetic_energy_and_motion": "Sr 91%"}, {"frequency_cm-1": 232, "symmetry": "Au", "allowed_in": "neither Raman nor infrared", "gruneisen_parameter": 0.25, "slope_cm-1_per_GPa": 0.4, "kinetic_energy_and_motion": "Cr 72%, O 28%"}, {"frequency_cm-1": 234, "symmetry": "B2u", "allowed_in": "infrared", "gruneisen_parameter": 1.92, "slope_cm-1_per_GPa": 3.4, "kinetic_energy_and_motion": "Sr 52%, Cr 30%, O 18%"}, {"frequency_cm-1": 241, "symmetry": "B3u", "allowed_in": "infrared", "gruneisen_parameter": 0.4, "slope_cm-1_per_GPa": 0.7, "kinetic_energy_and_motion": "Cr 72%, O 22%"}, {"frequency_cm-1": 254, "symmetry": "Au", "allowed_in": "neither Raman nor infrared", "gruneisen_parameter": 0.32, "slope_cm-1_per_GPa": 0.6, "kinetic_energy_and_motion": "Cr 80%, O 20%"}, {"frequency_cm-1": 255, "symmetry": "Ag", "allowed_in": "Raman", "gruneisen_parameter": 0.53, "slope_cm-1_per_GPa": 1.0, "kinetic_energy_and_motion": "Cr 74%, O 25%"}, {"frequency_cm-1": 258, "symmetry": "B3u", "allowed_in": "infrared", "gruneisen_parameter": 0.45, "slope_cm-1_per_GPa": 0.9, "kinetic_energy_and_motion": "Cr 76%, O 19%"}, {"frequency_cm-1": 263, "symmetry": "B2u", "allowed_in": "infrared", "gruneisen_parameter": 0.91, "slope_cm-1_per_GPa": 1.8, "kinetic_energy_and_motion": "Cr 66%, O 19%, Sr 15%"}, {"frequency_cm-1": 264, "symmetry": "B1u", "allowed_in": "infrared", "gruneisen_parameter": 0.62, "slope_cm-1_per_GPa": 1.2, "kinetic_energy_and_motion": "Cr 82%"}, {"frequency_cm-1": 270, "symmetry": "B3g", "allowed_in": "Raman", "gruneisen_parameter": 0.52, "slope_cm-1_per_GPa": 1.1, "kinetic_energy_and_motion": "Cr 56%, O 27%, Sr 17%"}, {"frequency_cm-1": 294, "symmetry": "B3u", "allowed_in": "infrared", "gruneisen_parameter": 0.55, "slope_cm-1_per_GPa": 1.2, "kinetic_energy_and_motion": "Cr 84%, O 15%"}, {"frequency_cm-1": 294, "symmetry": "Au", "allowed_in": "neither Raman nor infrared", "gruneisen_parameter": 0.56, "slope_cm-1_per_GPa": 1.2, "kinetic_energy_and_motion": "Cr 85%"}, {"frequency_cm-1": 295, "symmetry": "B3g", "allowed_in": "Raman", "gruneisen_parameter": 0.8, "slope_cm-1_per_GPa": 1.8, "kinetic_energy_and_motion": "Cr 85%"}, {"frequency_cm-1": 296, "symmetry": "Ag", "allowed_in": "Raman", "gruneisen_parameter": 0.75, "slope_cm-1_per_GPa": 1.7, "kinetic_energy_and_motion": "Cr 84%"}, {"frequency_cm-1": 324, "symmetry": "B1g", "allowed_in": "Raman", "gruneisen_parameter": 0.17, "slope_cm-1_per_GPa": 0.4, "kinetic_energy_and_motion": "Cr 73%, O 27%"}, {"frequency_cm-1": 325, "symmetry": "B2g", "allowed_in": "Raman", "gruneisen_parameter": 0.23, "slope_cm-1_per_GPa": 0.6, "kinetic_energy_and_motion": "Cr 72%, O 27%"}, {"frequency_cm-1": 340, "symmetry": "B2u", "allowed_in": "infrared", "gruneisen_parameter": 0.25, "slope_cm-1_per_GPa": 0.6, "kinetic_energy_and_motion": "Cr 66%, O 31%"}, {"frequency_cm-1": 341, "symmetry": "B1u", "allowed_in": "infrared", "gruneisen_parameter": 0.21, "slope_cm-1_per_GPa": 0.5, "kinetic_energy_and_motion": "Cr 72%, O 27%"}, {"frequency_cm-1": 380, "symmetry": "B2u", "allowed_in": "infrared", "gruneisen_parameter": 0.89, "slope_cm-1_per_GPa": 2.5, "kinetic_energy_and_motion": "Cr 71%, O 27%"}, {"frequency_cm-1": 382, "symmetry": "B1u", "allowed_in": "infrared", "gruneisen_parameter": 0.83, "slope_cm-1_per_GPa": 2.4, "kinetic_energy_and_motion": "Cr 71%, O 28%"}, {"frequency_cm-1": 407, "symmetry": "Au", "allowed_in": "neither Raman nor infrared", "gruneisen_parameter": 1.58, "slope_cm-1_per_GPa": 4.8, "kinetic_energy_and_motion": "O 70%, Cr 30%; stretches Cr–O"}, {"frequency_cm-1": 408, "symmetry": "B3g", "allowed_in": "Raman", "gruneisen_parameter": 1.07, "slope_cm-1_per_GPa": 3.3, "kinetic_energy_and_motion": "O 96%; stretches Cr–O"}, {"frequency_cm-1": 410, "symmetry": "B3u", "allowed_in": "infrared", "gruneisen_parameter": 1.54, "slope_cm-1_per_GPa": 4.7, "kinetic_energy_and_motion": "O 73%, Cr 27%; stretches Cr–O"}, {"frequency_cm-1": 416, "symmetry": "Ag", "allowed_in": "Raman", "gruneisen_parameter": 1.12, "slope_cm-1_per_GPa": 3.5, "kinetic_energy_and_motion": "O 97%; stretches Cr–O"}, {"frequency_cm-1": 419, "symmetry": "B3g", "allowed_in": "Raman", "gruneisen_parameter": 0.74, "slope_cm-1_per_GPa": 2.3, "kinetic_energy_and_motion": "O 79%, Cr 21%; stretches Cr–O"}, {"frequency_cm-1": 422, "symmetry": "Ag", "allowed_in": "Raman", "gruneisen_parameter": 0.82, "slope_cm-1_per_GPa": 2.6, "kinetic_energy_and_motion": "O 79%, Cr 21%; stretches Cr–O"}, {"frequency_cm-1": 429, "symmetry": "B1g", "allowed_in": "Raman", "gruneisen_parameter": 1.29, "slope_cm-1_per_GPa": 4.1, "kinetic_energy_and_motion": "O 100%; stretches Cr–O"}, {"frequency_cm-1": 429, "symmetry": "B2g", "allowed_in": "Raman", "gruneisen_parameter": 1.17, "slope_cm-1_per_GPa": 3.8, "kinetic_energy_and_motion": "O 99%; stretches Cr–O"}, {"frequency_cm-1": 434, "symmetry": "B1g", "allowed_in": "Raman", "gruneisen_parameter": 1.0, "slope_cm-1_per_GPa": 3.2, "kinetic_energy_and_motion": "O 98%; stretches Cr–O"}, {"frequency_cm-1": 435, "symmetry": "Au", "allowed_in": "neither Raman nor infrared", "gruneisen_parameter": 1.53, "slope_cm-1_per_GPa": 5.0, "kinetic_energy_and_motion": "O 93%; stretches Cr–O"}, {"frequency_cm-1": 437, "symmetry": "B3u", "allowed_in": "infrared", "gruneisen_parameter": 1.58, "slope_cm-1_per_GPa": 5.1, "kinetic_energy_and_motion": "O 91%; stretches Cr–O"}, {"frequency_cm-1": 438, "symmetry": "B2g", "allowed_in": "Raman", "gruneisen_parameter": 1.09, "slope_cm-1_per_GPa": 3.6, "kinetic_energy_and_motion": "O 98%; stretches Cr–O"}, {"frequency_cm-1": 446, "symmetry": "B2u", "allowed_in": "infrared", "gruneisen_parameter": 0.97, "slope_cm-1_per_GPa": 3.2, "kinetic_energy_and_motion": "O 65%, Cr 35%; stretches Cr–O"}, {"frequency_cm-1": 449, "symmetry": "Au", "allowed_in": "neither Raman nor infrared", "gruneisen_parameter": 1.19, "slope_cm-1_per_GPa": 4.0, "kinetic_energy_and_motion": "O 81%, Cr 19%; stretches Cr–O"}, {"frequency_cm-1": 450, "symmetry": "B3u", "allowed_in": "infrared", "gruneisen_parameter": 1.17, "slope_cm-1_per_GPa": 3.9, "kinetic_energy_and_motion": "O 80%, Cr 20%; stretches Cr–O"}, {"frequency_cm-1": 452, "symmetry": "B1u", "allowed_in": "infrared", "gruneisen_parameter": 1.02, "slope_cm-1_per_GPa": 3.4, "kinetic_energy_and_motion": "O 67%, Cr 33%; stretches Cr–O"}, {"frequency_cm-1": 455, "symmetry": "B3g", "allowed_in": "Raman", "gruneisen_parameter": 1.44, "slope_cm-1_per_GPa": 4.9, "kinetic_energy_and_motion": "O 97%; stretches Cr–O"}, {"frequency_cm-1": 457, "symmetry": "Ag", "allowed_in": "Raman", "gruneisen_parameter": 1.49, "slope_cm-1_per_GPa": 5.1, "kinetic_energy_and_motion": "O 96%; stretches Cr–O"}, {"frequency_cm-1": 461, "symmetry": "B2u", "allowed_in": "infrared", "gruneisen_parameter": 0.73, "slope_cm-1_per_GPa": 2.5, "kinetic_energy_and_motion": "O 96%; stretches Cr–O"}, {"frequency_cm-1": 462, "symmetry": "B1g", "allowed_in": "Raman", "gruneisen_parameter": 1.29, "slope_cm-1_per_GPa": 4.5, "kinetic_energy_and_motion": "O 89%; stretches Cr–O"}, {"frequency_cm-1": 463, "symmetry": "B2g", "allowed_in": "Raman", "gruneisen_parameter": 1.25, "slope_cm-1_per_GPa": 4.3, "kinetic_energy_and_motion": "O 94%; stretches Cr–O"}, {"frequency_cm-1": 465, "symmetry": "B3g", "allowed_in": "Raman", "gruneisen_parameter": 1.33, "slope_cm-1_per_GPa": 4.6, "kinetic_energy_and_motion": "O 99%; stretches Cr–O"}, {"frequency_cm-1": 467, "symmetry": "Au", "allowed_in": "neither Raman nor infrared", "gruneisen_parameter": 1.45, "slope_cm-1_per_GPa": 5.0, "kinetic_energy_and_motion": "O 67%, Cr 33%; stretches Cr–O"}, {"frequency_cm-1": 470, "symmetry": "Ag", "allowed_in": "Raman", "gruneisen_parameter": 1.27, "slope_cm-1_per_GPa": 4.5, "kinetic_energy_and_motion": "O 97%; stretches Cr–O"}, {"frequency_cm-1": 470, "symmetry": "B1u", "allowed_in": "infrared", "gruneisen_parameter": 0.68, "slope_cm-1_per_GPa": 2.4, "kinetic_energy_and_motion": "O 96%; stretches Cr–O"}, {"frequency_cm-1": 471, "symmetry": "B3u", "allowed_in": "infrared", "gruneisen_parameter": 1.46, "slope_cm-1_per_GPa": 5.1, "kinetic_energy_and_motion": "O 68%, Cr 32%; stretches Cr–O"}, {"frequency_cm-1": 480, "symmetry": "B1g", "allowed_in": "Raman", "gruneisen_parameter": 1.36, "slope_cm-1_per_GPa": 4.9, "kinetic_energy_and_motion": "O 92%; stretches Cr–O"}, {"frequency_cm-1": 481, "symmetry": "B2u", "allowed_in": "infrared", "gruneisen_parameter": 1.0, "slope_cm-1_per_GPa": 3.6, "kinetic_energy_and_motion": "O 68%, Cr 32%; stretches Cr–O"}, {"frequency_cm-1": 484, "symmetry": "B2g", "allowed_in": "Raman", "gruneisen_parameter": 1.34, "slope_cm-1_per_GPa": 4.8, "kinetic_energy_and_motion": "O 87%; stretches Cr–O"}, {"frequency_cm-1": 490, "symmetry": "B1u", "allowed_in": "infrared", "gruneisen_parameter": 0.97, "slope_cm-1_per_GPa": 3.5, "kinetic_energy_and_motion": "O 73%, Cr 27%; stretches Cr–O"}, {"frequency_cm-1": 495, "symmetry": "B3u", "allowed_in": "infrared", "gruneisen_parameter": 1.22, "slope_cm-1_per_GPa": 4.5, "kinetic_energy_and_motion": "O 91%; stretches Cr–O"}, {"frequency_cm-1": 495, "symmetry": "Au", "allowed_in": "neither Raman nor infrared", "gruneisen_parameter": 1.29, "slope_cm-1_per_GPa": 4.7, "kinetic_energy_and_motion": "O 90%; stretches Cr–O"}, {"frequency_cm-1": 516, "symmetry": "B3g", "allowed_in": "Raman", "gruneisen_parameter": 1.21, "slope_cm-1_per_GPa": 4.7, "kinetic_energy_and_motion": "O 88%; stretches Cr–O"}, {"frequency_cm-1": 528, "symmetry": "B2u", "allowed_in": "infrared", "gruneisen_parameter": 1.28, "slope_cm-1_per_GPa": 5.0, "kinetic_energy_and_motion": "O 67%, Cr 32%; stretches Cr–O"}, {"frequency_cm-1": 531, "symmetry": "Ag", "allowed_in": "Raman", "gruneisen_parameter": 1.02, "slope_cm-1_per_GPa": 4.0, "kinetic_energy_and_motion": "O 90%; stretches Cr–O"}, {"frequency_cm-1": 534, "symmetry": "B1u", "allowed_in": "infrared", "gruneisen_parameter": 1.42, "slope_cm-1_per_GPa": 5.7, "kinetic_energy_and_motion": "O 75%, Cr 25%; stretches Cr–O"}, {"frequency_cm-1": 536, "symmetry": "B2u", "allowed_in": "infrared", "gruneisen_parameter": 1.44, "slope_cm-1_per_GPa": 5.8, "kinetic_energy_and_motion": "O 87%; stretches Cr–O"}, {"frequency_cm-1": 558, "symmetry": "B1u", "allowed_in": "infrared", "gruneisen_parameter": 1.44, "slope_cm-1_per_GPa": 6.0, "kinetic_energy_and_motion": "O 91%; stretches Cr–O"}, {"frequency_cm-1": 563, "symmetry": "B2u", "allowed_in": "infrared", "gruneisen_parameter": 0.95, "slope_cm-1_per_GPa": 4.0, "kinetic_energy_and_motion": "O 76%, Cr 24%; stretches Cr–O"}, {"frequency_cm-1": 571, "symmetry": "B1g", "allowed_in": "Raman", "gruneisen_parameter": 0.73, "slope_cm-1_per_GPa": 3.1, "kinetic_energy_and_motion": "O 95%; stretches Cr–O"}, {"frequency_cm-1": 573, "symmetry": "B2g", "allowed_in": "Raman", "gruneisen_parameter": 0.73, "slope_cm-1_per_GPa": 3.1, "kinetic_energy_and_motion": "O 95%; stretches Cr–O"}, {"frequency_cm-1": 585, "symmetry": "B1u", "allowed_in": "infrared", "gruneisen_parameter": 0.84, "slope_cm-1_per_GPa": 3.7, "kinetic_energy_and_motion": "O 87%; stretches Cr–O"}, {"frequency_cm-1": 593, "symmetry": "B3g", "allowed_in": "Raman", "gruneisen_parameter": 1.04, "slope_cm-1_per_GPa": 4.6, "kinetic_energy_and_motion": "O 99%; stretches Cr–O"}, {"frequency_cm-1": 596, "symmetry": "Ag", "allowed_in": "Raman", "gruneisen_parameter": 1.16, "slope_cm-1_per_GPa": 5.2, "kinetic_energy_and_motion": "O 98%"}, {"frequency_cm-1": 601, "symmetry": "B2u", "allowed_in": "infrared", "gruneisen_parameter": 1.15, "slope_cm-1_per_GPa": 5.1, "kinetic_energy_and_motion": "O 83%, Cr 17%; stretches Cr–O"}, {"frequency_cm-1": 607, "symmetry": "B3g", "allowed_in": "Raman", "gruneisen_parameter": 1.17, "slope_cm-1_per_GPa": 5.3, "kinetic_energy_and_motion": "O 95%"}, {"frequency_cm-1": 608, "symmetry": "Ag", "allowed_in": "Raman", "gruneisen_parameter": 1.05, "slope_cm-1_per_GPa": 4.7, "kinetic_energy_and_motion": "O 99%; stretches Cr–O"}, {"frequency_cm-1": 667, "symmetry": "B1u", "allowed_in": "infrared", "gruneisen_parameter": 1.05, "slope_cm-1_per_GPa": 5.2, "kinetic_energy_and_motion": "O 72%, Cr 28%; stretches Cr–O"}], "bulk_modulus_GPa": 134, "percent_change_of_axes_for_1_percent_of_volume": {"a": 0.36, "b": 0.34, "c": 0.3}}, "structure": {"origin_choice": 2, "cell": {"a": 5.88, "b": 11.648, "c": 5.133}, "sites": [["Sr", "2a", 0.25, 0.25, 0.1387], ["Sr", "2b", 0.25, 0.75, 0.4557], ["Cr", "4c", 0, 0, 0], ["Cr", "4e", 0.25, 0.0068, 0.5036], ["O", "4e", 0.25, 0.0915, 0.8346], ["O", "4e", 0.25, 0.5849, 0.1731], ["O", "8g", 0.003, 0.594, 0.6662]], "relaxed_in": "r²SCAN+U (U = 1 eV on Cr)", "starting_structure": "a measured one from the Crystallography Open Database"}, "ground_state": {"method": "r²SCAN+U", "program": "dft", "energy_above_hull_meV_per_atom": 0, "magnetic_order": "antiferromagnetic"}, "notes_on_the_results": {"notes": ["In frozen waves, with the same functional and other k-points, the mode nearest to the one at 294 cm⁻¹ lies at 282, so that frequency is doubtful.", "In frozen waves, with the same functional and other k-points, the mode nearest to the one at 295 cm⁻¹ lies at 282, so that frequency is doubtful.", "A separate calculation of its harmonic spectrum, by frozen waves, found no imaginary mode at its own wavevectors.", "The remaining notes are on the crystal's structure and ground state.", "In its magnetic order, a distortion shifts atoms by up to 0.04 Å, which is averaged out in the structure that is given."]}, "run_times": {"this_property": ["r²SCAN+U relaxation in a fixed cell, 6 runs (28 atoms, 120 k-points, spin-polarised): from 89 s (2 steps) to 2.6 min (4 steps) on 16 vCPUs (AMD EPYC), summing to 12 min.", "r²SCAN+U finite-difference Γ-point phonons with their ground state, 3 runs (28 atoms, 24 k-points, spin-polarised): 17 to 18 min each on 16 vCPUs, summing to 52 min.", "Together these used 17 vCPU-hours."]}}